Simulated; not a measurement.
{"formula": "Zr2Co", "space_group": "I4/mcm", "property": "pair of antisites", "of": {"defect": "Co and Zr on each other's sites", "charge": 0}, "method": {"name": "r²SCAN supercell, relaxed in a fixed cell", "program": "dft", "known_error": "It wasn't checked against measurement; in our tests larger cells changed it by up to 0.52 eV, and may change it by more where the two atoms aren't neighbours or leave their sites."}, "notes": ["Two nearby atoms of unlike elements, from among Co and Zr, were exchanged in an antiferromagnetic supercell of 48 atoms that repeats every 10.5 Å, and all atoms were relaxed in the fixed cell.", "The remaining notes are on the crystal's structure and ground state.", "r²SCAN puts the magnetic metals Cr, Fe and Co too low in energy beside many of their compounds, so one that has been made can seem unstable, most of all where that element is among its competing phases.", "r²SCAN can give a metal moments that are too large, or that the real one lacks, and can choose the wrong order."], "caution": "The crystal's structure or ground state is in some doubt; see the notes after the results.", "values": {"energy_to_exchange_two_nearby_atoms_eV": 2.21}, "structure": {"cell": {"a": 6.317, "c": 5.598}, "sites": [["Zr", "8h", 0.1752, 0.6752, 0], ["Co", "4a", 0, 0, 0.25]], "relaxed_in": "r²SCAN", "starting_structure": "a measured one from the Crystallography Open Database"}, "ground_state": {"method": "r²SCAN", "program": "dft", "energy_above_hull_meV_per_atom": 46, "magnetic_order": "antiferromagnetic"}, "notes_on_the_results": {"notes": ["The cheapest pair is Co–Zr (2.72 Å), whose exchange takes 2.21 eV.", "The mean distance to the atoms that were nearest to each site goes from 2.74 to 3.00 Å with Zr on Co's site (7 Zr and 3 Co, which end at 2.48 to 3.45 Å) and from 2.72 to 2.73 Å with Co on Zr's site (1 Zr and 3 Co, which end at 2.38 to 3.54 Å). Those atoms are each site's nearest before the swap, and needn't be so afterwards. The distances that shorten by 0.4 Å or more, to under 3.6 Å, are 1 Co–Zr from 3.12 to 2.61 Å, 1 Co–Zr from 3.30 to 2.65 Å and 1 Co–Zr from 3.57 to 3.11 Å. In all, 1 Co and 1 Zr move by 0.7 to 0.9 Å.", "The exchanged atoms' moments: Co +1.1 μB, against +0.9 on its own site. Each is counted in a sphere whose size follows the atom's shortest bond, so part of a change can come from that.", "One Zr lies 5.8 Å away, about as far as the supercell reaches, yet its bond to one Co, which is 4.5 Å from the defect, goes from 2.72 to 2.83 Å. So the distortion may be that of the defect and its copies together, and a lone one's may differ. A learned potential (PET-OMat) gave DFT its first guesses, and found no other low minimum by pushing the atoms around this pair, leaving aside any in which it goes back. Also relaxed: Co–Zr (2.71 Å), 0.04 eV higher.", "The remaining notes are on the crystal's structure and ground state.", "Learned potentials relaxed some other structures of this formula and put them higher, and DFT didn't calculate them, so one may still be lower.", "In its magnetic order, a distortion strains the crystal by up to 0.3%, which is averaged out in the structure that is given."]}, "run_times": {"this_property": ["The learned potential PET-OMat, relaxations of a supercell with an antisite pair (48 atoms, 2 defect positions): 30 s on 16 vCPUs (Intel Xeon).", "r²SCAN relaxation in a fixed cell, 3 runs (48 atoms, 3×3×3 k-mesh, spin-polarised): from 2.1 min (4 steps) to 7.5 min (7 steps) on 16 vCPUs, summing to 16 min.", "r²SCAN single point, 9 runs (spin-polarised): from 48 s (12 atoms, 768 k-points) to 17 min (48 atoms, 192 k-points) on 16 vCPUs, summing to 50 min.", "r²SCAN single point (12 atoms, 108 k-points, spin-polarised): 45 s on 4 vCPUs (Intel Xeon).", "Together these used 18 vCPU-hours.", "Its runs, timed or not, include those on the perfect crystal."]}}